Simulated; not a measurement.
{"formula": "Ta3V7Si6", "space_group": "P-62m", "property": "relaxed structure and formation energy", "method": {"name": "r²SCAN", "program": "dft", "known_error": "On magnetic metals in our tests, it missed measured formation enthalpies by 0.08 eV per atom and volumes by 2% on average. Its competing phases and elements may have used any of our builds. Put on one zero, their energies agreed within 0.13 meV per atom in nine of ten, but about one magnetic run in fifty ended in another state."}, "notes": ["A learned potential took the relaxation's first steps, and DFT finished it. No distortion of lower symmetry was looked for, except any that an order of spins or orbitals brings, so the crystal may be unstable against one.", "The values with spin–orbit coupling rest on a further run, with no atom moved and the spins started along c. All the others leave it out.", "The hull is built from a list of measured and predicted phases of these elements, in the same method. Most of those were relaxed by a learned potential and then loosely by DFT, which in a few left the potential's cell as it was.", "In our tests the cohesive energies of 22 transition metals missed by 0.4 eV per atom on average, and a compound carries its elements' errors in proportion.", "The states at the Fermi level are averaged over about 0.1 eV.", "A label such as V1 counts that element's sites, in the structure's order.", "The formation energy is relative to bcc Ta, bcc V and diamond Si.", "Our list of phases has no other structure of this formula, so none was compared.", "The relaxed crystal is itself among the listed phases, one from the Materials Project.", "r²SCAN can give a metal moments that are too large, or that the real one lacks, and can choose the wrong order."], "values": {"formation_energy_eV_per_atom": -0.626, "energy_above_hull_meV_per_atom": 21, "cohesive_energy_eV_per_atom": 5.91, "band_gap_eV": 0.0, "states_at_fermi_level_per_eV_per_atom": 0.54, "unenhanced_sommerfeld_coefficient_mJ_per_K2_per_mol_of_atoms": 1.26, "density_g_per_cm3": 7.97, "volume_Å3_per_atom": 13.9, "magnetic_order": "ferromagnetic", "kind_of_order_is_decided_in_this_method": true, "net_moment_μB_per_formula_unit": 3.17, "formation_energy_with_spin_orbit_eV_per_atom": -0.627, "band_gap_with_spin_orbit_eV": 0.0, "states_at_fermi_level_with_spin_orbit_per_eV_per_atom": 0.54, "dimensions_of_bonding": 3, "is_polar": false, "nearest_neighbours_Å": {"V–V": 2.42, "V–Si": 2.52, "Ta–Si": 2.57}, "neighbours": {"Ta": "5 Si (2 at 2.57, 1 at 2.60 and 2 at 2.70 Å), 2 Ta at 2.95 Å and 8 V (4 at 3.02 and 4 at 3.10 Å)", "V1": "5 Si (2 at 2.52, 1 at 2.55 and 2 at 2.68 Å), 6 V (4 at 3.01 and 2 at 3.20 Å) and 4 Ta at 3.02 Å", "V2": "5 V (1 at 2.42, 1 at 2.45 and 3 at 3.01 Å), 6 Si (3 at 2.52 and 3 at 2.54 Å) and 3 Ta at 3.10 Å", "Si1": "6 V (4 at 2.52 and 2 at 2.68 Å), 3 Ta (2 at 2.57 and 1 at 2.60 Å) and 2 Si at 2.83 Å", "Si2": "7 V (2 at 2.52, 4 at 2.54 and 1 at 2.55 Å), 2 Ta at 2.70 Å and 2 Si at 2.83 Å"}, "lowest_mixture_of_other_formulas": [{"formula": "V5Si3", "space_group": "I4/mcm", "share_of_atoms": 0.625, "formation_energy_eV_per_atom": -0.622, "structure_is_from": "the Materials Project"}, {"formula": "Ta4VSi3", "space_group": "I4/mcm", "share_of_atoms": 0.375, "formation_energy_eV_per_atom": -0.688, "structure_is_from": "our own calculations"}], "energy_above_that_mixture_meV_per_atom": 21}, "structure": {"cell": {"a": 7.262, "c": 4.871}, "sites": [["Ta", "3f", 0.2343, 0, 0], ["V", "3g", 0.7454, 0, 0.5], ["V", "4h", "1/3", "2/3", 0.2515], ["Si", "3f", 0.5929, 0, 0], ["Si", "3g", 0.3946, 0, 0.5]], "relaxed_in": "r²SCAN", "before_relaxation": {"source": "a calculated one from the Materials Project", "space_group": "P-62m", "cell": {"a": 7.299, "c": 4.895}, "sites": [["Ta", "3f", 0.2291, 0, 0], ["V", "3g", 0.7363, 0, 0.5], ["V", "4h", "1/3", "2/3", 0.2534], ["Si", "3f", 0.5916, 0, 0], ["Si", "3g", 0.3897, 0, 0.5]]}}, "run_times": {"relaxation_and_ground_state": ["The learned potential PET-OMat, first guess at the structure, which DFT may not use (16 atoms): 8 s on 4 vCPUs (Intel Xeon).", "r²SCAN single point, 5 runs (16 atoms): from 14 s (175 k-points, light settings) to 37 s (252 k-points, spin-polarised, light settings) on 4 vCPUs (AMD EPYC), summing to 2.1 min.", "r²SCAN single point, 14 runs (spin-polarised): from 12 s (16 atoms, 288 k-points, light settings) to 2.1 min (64 atoms, 144 k-points) on 16 vCPUs, summing to 11 min.", "r²SCAN relaxation, 4 runs: from 16 s (16 atoms, 200 k-points, 7 steps) to 2.0 min (64 atoms, 50 k-points, spin-polarised, 6 steps) on 16 vCPUs (AMD EPYC), summing to 3.6 min.", "r²SCAN single point with band energies (16 atoms, 576 k-points, bands at 108 k-points, spin-polarised): 48 s on 16 vCPUs (AMD EPYC).", "r²SCAN single point with density of states (16 atoms, 96 k-points, 768-point k-mesh for the density of states, spin-polarised): 20 s on 16 vCPUs (AMD EPYC).", "r²SCAN+SOC single point with density of states (16 atoms, 96 k-points, 768-point k-mesh for the density of states): 51 s on 16 vCPUs (AMD EPYC).", "Together these used 4.6 vCPU-hours."]}}